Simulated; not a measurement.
{"series": "Fluorite oxides with 2 Ba on cation sites and 2 anion vacancies, in a cell of 32 formula units, as a (001) film at +2% strain", "what_changes": "the host", "about": "These values are gathered from the members' own records, and the series may have further members that aren't given here. A pair of members is compared in the methods that have both. The methods disagree on it if two put it in opposite orders, each by more than any stated margin, and it's otherwise too close to tell if one is within that margin. Signs are counted likewise. A percentage is null where the mean size is within the margin. Agreement between methods doesn't show that they're right.", "quantities": [{"quantity": "the monoclinic (P2₁/c) phase's energy over that of the polar phase in the film's named orientation, in meV per formula unit", "methods_and_checks": ["DFT, from structures that the learned potential PET-MAD proposed. Each semilocal functional has its own relaxations, and any other method is a single point on those of r²SCAN+rVV10. A film is a bulk cell, strained from its own composition's stress-free polar phase. This phase takes its lowest orientation on that plane in r²SCAN+rVV10, while the polar one that it's set against isn't turned. The other methods mostly keep that orientation, which needn't be their lowest. The nearest checks against measurements follow, for r²SCAN+rVV10. The tetragonal phase's energy over the monoclinic's at 0 K, against the heats of that change in hot HfO2 and ZrO2: 28% too high on 2 values (mark 30%); the change is 98% off. This missed our marks. Whether the dopants with which one lab found a high remanent polarisation (Y, La, Sr, Ba, Nd, Sm and Er) favour polar over monoclinic HfO2, at 6.25%, more than those with a low one (Al, Ga, In, Mg, Co and Ni): 42 of 42 pairs go the right way. This met our marks. The order within either group wasn't tested. Which way HfO2's phases move with more Y, Sr, Ba, Mg or Ce, against experiment: 5 of 6 go the right way. This met our marks. The wrong one is Mg's."], "members": [{"member": "Hf0.5Zr0.5O2", "r²SCAN": -39.5, "PBEsol": -41.1, "LDA": -29.7, "HSE06": -46.2}, {"member": "HfO2", "note": "Its own record lists a doubt. The cell that is listed as the monoclinic phase is strongly distorted, and lies 25% of the way to the tetragonal phase.", "r²SCAN": -44.6, "PBEsol": -42.1, "LDA": -29.6, "HSE06": -44.5}, {"member": "ZrO2", "r²SCAN": -35.8, "PBEsol": -38.4, "LDA": -27.3, "HSE06": -49.9}]}, {"quantity": "the tetragonal (P4₂/nmc) phase's energy over that of the polar phase in the film's named orientation, in meV per formula unit", "methods_and_checks": ["DFT, from structures that the learned potential PET-MAD proposed. Each semilocal functional has its own relaxations, and any other method is a single point on those of r²SCAN+rVV10. A film is a bulk cell, strained from its own composition's stress-free polar phase. This phase takes its lowest orientation on that plane in r²SCAN+rVV10, while the polar one that it's set against isn't turned. The other methods mostly keep that orientation, which needn't be their lowest. The nearest checks against measurements follow, for r²SCAN+rVV10. The tetragonal phase's energy over the monoclinic's at 0 K, against the heats of that change in hot HfO2 and ZrO2: 28% too high on 2 values (mark 30%); the change is 98% off. This missed our marks. Whether the dopants with which one lab found a high remanent polarisation (Y, La, Sr, Ba, Nd, Sm and Er) favour polar over monoclinic HfO2, at 6.25%, more than those with a low one (Al, Ga, In, Mg, Co and Ni): 42 of 42 pairs go the right way. This met our marks. The order within either group wasn't tested. Which way HfO2's phases move with more Y, Sr, Ba, Mg or Ce, against experiment: 5 of 6 go the right way. This met our marks. The wrong one is Mg's."], "members": [{"member": "Hf0.5Zr0.5O2", "note": "Its own record lists a doubt. The cell that is listed as tetragonal is so only on average. It has distorted with the cell's own period, and only 27% of the Hf and Zr that could have eight bonds keep them. An undistorted tetragonal phase would lie higher.", "r²SCAN": 2.9, "PBEsol": 0.2, "LDA": -1.3, "HSE06": -0.3}, {"member": "HfO2", "note": "Its own record lists a doubt. The cell that is listed as tetragonal is so only on average. It has distorted with the cell's own period, and only 27% of the Hf and Zr that could have eight bonds keep them. An undistorted tetragonal phase would lie higher.", "r²SCAN": 6.6, "PBEsol": 3.7, "LDA": 4.4, "HSE06": 3.7}, {"member": "ZrO2", "note": "No value, as the tetragonal phase distorted past our own limits for counting it as that phase."}]}, {"quantity": "the best-oriented polar phase's energy over that of the polar phase in the film's named orientation, in meV per formula unit", "methods_and_checks": ["DFT, from structures that the learned potential PET-MAD proposed. Each semilocal functional has its own relaxations, and any other method is a single point on those of r²SCAN+rVV10. A film is a bulk cell, strained from its own composition's stress-free polar phase. This phase takes its lowest orientation on that plane in r²SCAN+rVV10, while the polar one that it's set against isn't turned. The other methods mostly keep that orientation, which needn't be their lowest. The nearest checks against measurements follow, for r²SCAN+rVV10. The tetragonal phase's energy over the monoclinic's at 0 K, against the heats of that change in hot HfO2 and ZrO2: 28% too high on 2 values (mark 30%); the change is 98% off. This missed our marks. Whether the dopants with which one lab found a high remanent polarisation (Y, La, Sr, Ba, Nd, Sm and Er) favour polar over monoclinic HfO2, at 6.25%, more than those with a low one (Al, Ga, In, Mg, Co and Ni): 42 of 42 pairs go the right way. This met our marks. The order within either group wasn't tested. Which way HfO2's phases move with more Y, Sr, Ba, Mg or Ce, against experiment: 5 of 6 go the right way. This met our marks. The wrong one is Mg's."], "members": [{"member": "Hf0.5Zr0.5O2", "r²SCAN+rVV10": -18.8, "r²SCAN": -17.5, "PBEsol": -17.6, "LDA": -18.8, "HSE06": -13.7}, {"member": "HfO2", "r²SCAN+rVV10": -19.5, "r²SCAN": -18.2, "PBEsol": -18.2, "LDA": -19.4, "HSE06": -11.2}, {"member": "ZrO2", "r²SCAN+rVV10": -18.1, "r²SCAN": -16.9, "PBEsol": -17.1, "LDA": -18.4, "HSE06": -15.3}], "agreement": {"margin": 2.0, "all methods": {"on_each_member's_sign": {"agree": 3, "disagree": 0}, "on_each_pair's_order": {"agree": 0, "disagree": 0, "too_close_to_tell": 3}}, "r²SCAN against r²SCAN+rVV10": {"on_each_member's_sign": {"agree": 3, "disagree": 0}, "on_each_pair's_order": {"agree": 0, "disagree": 0, "too_close_to_tell": 3}, "mean_difference": 1.27, "mean_absolute_difference_as_percent_of_the_mean_size": 6.7, "mean_absolute_difference_in_changes_between_members_as_percent_of_their_mean_size": null}, "PBEsol against r²SCAN+rVV10": {"on_each_member's_sign": {"agree": 3, "disagree": 0}, "on_each_pair's_order": {"agree": 0, "disagree": 0, "too_close_to_tell": 3}, "mean_difference": 1.17, "mean_absolute_difference_as_percent_of_the_mean_size": 6.2, "mean_absolute_difference_in_changes_between_members_as_percent_of_their_mean_size": null}, "LDA against r²SCAN+rVV10": {"on_each_member's_sign": {"agree": 3, "disagree": 0}, "on_each_pair's_order": {"agree": 0, "disagree": 0, "too_close_to_tell": 3}, "mean_difference": -0.0667, "mean_absolute_difference_as_percent_of_the_mean_size": 0.7, "mean_absolute_difference_in_changes_between_members_as_percent_of_their_mean_size": null}, "HSE06 against r²SCAN+rVV10": {"on_each_member's_sign": {"agree": 3, "disagree": 0}, "on_each_pair's_order": {"agree": 0, "disagree": 0, "too_close_to_tell": 3}, "mean_absolute_difference_as_percent_of_the_mean_size": 28.7, "mean_absolute_difference_in_changes_between_members_as_percent_of_their_mean_size": null}}}, {"quantity": "the polar phase's gap, in eV", "methods_and_checks": ["DFT, from structures that the learned potential PET-MAD proposed. Each semilocal functional has its own relaxations, and any other method is a single point on those of r²SCAN+rVV10. A film is a bulk cell, strained from its own composition's stress-free polar phase. The gap counts a defect's level. The nearest checks against measurements follow. The HSE06 gap, against a film of Hf0.5Zr0.5O2: 6% too high on 1 value (mark 10%). This met our marks."], "members": [{"member": "Hf0.5Zr0.5O2", "r²SCAN+rVV10": 4.11, "r²SCAN": 4.13, "PBEsol": 3.61, "LDA": 3.58, "HSE06": 5.18}, {"member": "HfO2", "r²SCAN+rVV10": 4.27, "r²SCAN": 4.3, "PBEsol": 3.72, "LDA": 3.69, "HSE06": 5.34}, {"member": "ZrO2", "r²SCAN+rVV10": 4.05, "r²SCAN": 4.08, "PBEsol": 3.56, "LDA": 3.52, "HSE06": 5.11}], "agreement": {"margin": 0.03, "all methods": {"on_each_member's_sign": {"agree": 3, "disagree": 0}, "on_each_pair's_order": {"agree": 3, "disagree": 0}}, "r²SCAN against r²SCAN+rVV10": {"on_each_member's_sign": {"agree": 3, "disagree": 0}, "on_each_pair's_order": {"agree": 3, "disagree": 0}, "mean_difference": 0.0267, "mean_absolute_difference_as_percent_of_the_mean_size": 0.6, "mean_absolute_difference_in_changes_between_members_as_percent_of_their_mean_size": 4.5}, "PBEsol against r²SCAN+rVV10": {"on_each_member's_sign": {"agree": 3, "disagree": 0}, "on_each_pair's_order": {"agree": 3, "disagree": 0}, "mean_difference": -0.513, "mean_absolute_difference_as_percent_of_the_mean_size": 12.4, "mean_absolute_difference_in_changes_between_members_as_percent_of_their_mean_size": 27.3}, "LDA against r²SCAN+rVV10": {"on_each_member's_sign": {"agree": 3, "disagree": 0}, "on_each_pair's_order": {"agree": 3, "disagree": 0}, "mean_difference": -0.547, "mean_absolute_difference_as_percent_of_the_mean_size": 13.2, "mean_absolute_difference_in_changes_between_members_as_percent_of_their_mean_size": 22.7}, "HSE06 against r²SCAN+rVV10": {"on_each_member's_sign": {"agree": 3, "disagree": 0}, "on_each_pair's_order": {"agree": 3, "disagree": 0}, "mean_difference": 1.07, "mean_absolute_difference_as_percent_of_the_mean_size": 25.7, "mean_absolute_difference_in_changes_between_members_as_percent_of_their_mean_size": 4.5}}}, {"quantity": "the barrier to uniform reversal across the cation planes, in meV per formula unit", "methods_and_checks": ["DFT, from structures that the learned potential PET-MAD proposed. Each semilocal functional has its own relaxations, and any other method is a single point on those of r²SCAN+rVV10. A film is a bulk cell, strained from its own composition's stress-free polar phase. A barrier is its top over the starting state, so it leaves out the larger climb from any lower structure on the way. Barriers have no measured values. The nearest checks against measurements follow, for r²SCAN+rVV10. The steepest slope of a uniform reversal's energy against its polarisation, on the route where it's least, against the coercive fields along c of (111) HfO2 films with Ce, Y or Zr: 7.7 times as large on 5 values (mark 50%). This missed our marks. Films switch by nuclei and moving walls."], "members": [{"member": "Hf0.5Zr0.5O2", "r²SCAN+rVV10": 132.9, "r²SCAN": 148.0, "PBEsol": 131.9, "LDA": 123.8, "HSE06": 160.9}, {"member": "HfO2", "r²SCAN+rVV10": 145.2, "r²SCAN": 160.2, "PBEsol": 142.9, "LDA": 135.3, "HSE06": 170.9}, {"member": "ZrO2", "r²SCAN+rVV10": 122.0, "r²SCAN": 137.4, "PBEsol": 122.5, "LDA": 113.6, "HSE06": 153.8}], "agreement": {"margin": 2.0, "all methods": {"on_each_member's_sign": {"agree": 3, "disagree": 0}, "on_each_pair's_order": {"agree": 3, "disagree": 0}}, "r²SCAN against r²SCAN+rVV10": {"on_each_member's_sign": {"agree": 3, "disagree": 0}, "on_each_pair's_order": {"agree": 3, "disagree": 0}, "mean_difference": 15.2, "mean_absolute_difference_as_percent_of_the_mean_size": 11.4, "mean_absolute_difference_in_changes_between_members_as_percent_of_their_mean_size": 1.7}, "PBEsol against r²SCAN+rVV10": {"on_each_member's_sign": {"agree": 3, "disagree": 0}, "on_each_pair's_order": {"agree": 3, "disagree": 0}, "mean_difference": -0.933, "mean_absolute_difference_as_percent_of_the_mean_size": 0.9, "mean_absolute_difference_in_changes_between_members_as_percent_of_their_mean_size": 12.1}, "LDA against r²SCAN+rVV10": {"on_each_member's_sign": {"agree": 3, "disagree": 0}, "on_each_pair's_order": {"agree": 3, "disagree": 0}, "mean_difference": -9.13, "mean_absolute_difference_as_percent_of_the_mean_size": 6.8, "mean_absolute_difference_in_changes_between_members_as_percent_of_their_mean_size": 6.5}, "HSE06 against r²SCAN+rVV10": {"on_each_member's_sign": {"agree": 3, "disagree": 0}, "on_each_pair's_order": {"agree": 3, "disagree": 0}, "mean_difference": 28.5, "mean_absolute_difference_as_percent_of_the_mean_size": 21.4, "mean_absolute_difference_in_changes_between_members_as_percent_of_their_mean_size": 26.3}}}, {"quantity": "the barrier on the lowest free path found, in meV per formula unit", "methods_and_checks": ["DFT, from structures that the learned potential PET-MAD proposed. Each semilocal functional has its own relaxations, and any other method is a single point on those of r²SCAN+rVV10. A film is a bulk cell, strained from its own composition's stress-free polar phase. A barrier is its top over the starting state, so it leaves out the larger climb from any lower structure on the way. On a free path the rows of atoms needn't reverse in step, so its barrier depends on the cell's size. The main method is r²SCAN+rVV10. The other methods have only the saddle that is highest in the main one. Barriers have no measured values. The nearest checks against measurements follow, for r²SCAN+rVV10. The steepest slope of a uniform reversal's energy against its polarisation, on the route where it's least, against the coercive fields along c of (111) HfO2 films with Ce, Y or Zr: 7.7 times as large on 5 values (mark 50%). This missed our marks. Films switch by nuclei and moving walls."], "members": [{"member": "Hf0.5Zr0.5O2", "note": "Not every route had a reversed state to search towards.", "r²SCAN+rVV10": 36.1, "r²SCAN": 29.9, "PBEsol": 29.6, "LDA": 38.2}, {"member": "HfO2", "note": "Not every route had a reversed state to search towards.", "r²SCAN+rVV10": 31.6, "r²SCAN": 24.1, "PBEsol": 25.1, "LDA": 35.0, "HSE06": 22.7}, {"member": "ZrO2", "note": "Not every route had a reversed state to search towards.", "r²SCAN+rVV10": 39.4, "r²SCAN": 45.7, "PBEsol": 37.9, "LDA": 35.7, "HSE06": 50.8}]}, {"quantity": "the polarisation that reverses across the cation planes, in μC/cm²", "methods_and_checks": ["DFT, from structures that the learned potential PET-MAD proposed. Each semilocal functional has its own relaxations, and any other method is a single point on those of r²SCAN+rVV10. A film is a bulk cell, strained from its own composition's stress-free polar phase. The nearest checks against measurements follow, for r²SCAN+rVV10. The polarisation by the tetragonal route, against spontaneous ones inferred from Y-doped HfO2 films: 12% off on 3 values (mark 20%). This met our marks. That polarisation, against √3 times the remanent one of (111) HfO2 films with Ce, Y or Zr: 2.1 times as large on 5 values (mark 20%); the changes are 46% off; 2 of 2 go the right way. This missed our marks. A remanent value counts only the part of a film that is polar and switches."], "members": [{"member": "Hf0.5Zr0.5O2", "r²SCAN+rVV10": 64.2, "r²SCAN": 67.4, "PBEsol": 64.5, "LDA": 62.2}, {"member": "HfO2", "r²SCAN+rVV10": 65.1, "r²SCAN": 68.3, "PBEsol": 65.4, "LDA": 63.2}, {"member": "ZrO2", "r²SCAN+rVV10": 64.6, "r²SCAN": 68.1, "PBEsol": 64.9, "LDA": 62.2}], "agreement": {"margin": 0.3, "all methods": {"on_each_member's_sign": {"agree": 3, "disagree": 0}, "on_each_pair's_order": {"agree": 1, "disagree": 0, "too_close_to_tell": 2}}, "r²SCAN against r²SCAN+rVV10": {"on_each_member's_sign": {"agree": 3, "disagree": 0}, "on_each_pair's_order": {"agree": 2, "disagree": 0, "too_close_to_tell": 1}, "mean_difference": 3.3, "mean_absolute_difference_as_percent_of_the_mean_size": 5.1, "mean_absolute_difference_in_changes_between_members_as_percent_of_their_mean_size": 33.3}, "PBEsol against r²SCAN+rVV10": {"on_each_member's_sign": {"agree": 3, "disagree": 0}, "on_each_pair's_order": {"agree": 3, "disagree": 0}, "mean_difference": 0.3, "mean_absolute_difference_as_percent_of_the_mean_size": 0.5, "mean_absolute_difference_in_changes_between_members_as_percent_of_their_mean_size": 0.0}, "LDA against r²SCAN+rVV10": {"on_each_member's_sign": {"agree": 3, "disagree": 0}, "on_each_pair's_order": {"agree": 2, "disagree": 0, "too_close_to_tell": 1}, "mean_difference": -2.1, "mean_absolute_difference_as_percent_of_the_mean_size": 3.2, "mean_absolute_difference_in_changes_between_members_as_percent_of_their_mean_size": 55.6}}}]}